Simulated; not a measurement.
{"formula": "Ba6Pt3Au", "space_group": "P2_1/m", "property": "electric field gradients and quadrupole couplings", "method": {"name": "r²SCAN", "program": "dft", "known_error": "These runs use's own PAW data, which differ from the ground state's."}, "notes": ["The gradients are for atoms at rest. Vzz is the tensor's principal value of largest size. A coupling is the size of eQVzz/h, for the isotope's tabulated quadrupole moment Q (Stone, IAEA, INDC(NDS)-0833, 2021). A site's number counts its element's sites in the structure's order.", "Spin–orbit coupling is left out, which can move the gradients at and beside Pt and Au. In our tests it moved some heavy elements' by next to nothing, and Bi's in Bi₂Se₃ by over half."], "caution": "Some of these results are doubtful; see the notes after them.", "structure": {"cell": {"a": 13.021, "b": 4.619, "c": 13.23, "beta": 109}, "sites": [["Ba", "2e", 0.04, 0.25, 0.3949], ["Ba", "2e", 0.1038, 0.25, 0.9394], ["Ba", "2e", 0.3798, 0.25, 0.5397], ["Ba", "2e", 0.5748, 0.25, 0.9081], ["Ba", "2e", 0.7127, 0.25, 0.2434], ["Ba", "2e", 0.7739, 0.25, 0.7357], ["Pt", "2e", 0.0595, 0.25, 0.1662], ["Pt", "2e", 0.3423, 0.25, 0.9209], ["Pt", "2e", 0.8014, 0.25, 0.5019], ["Au", "2e", 0.4486, 0.25, 0.3036]], "relaxed_in": "r²SCAN", "starting_structure": "a calculated one from the Alexandria database"}, "values": {"sites": {"Ba1": {"Vzz_1e21_V_per_m2": -1.08, "asymmetry": 0.34, "isotope": "137Ba", "quadrupole_coupling_size_MHz": 6.17, "highest_NQR_line_MHz": 3.14}, "Ba2": {"Vzz_1e21_V_per_m2": 3.06, "asymmetry": 0.81, "isotope": "137Ba", "quadrupole_coupling_size_MHz": 17.5, "highest_NQR_line_MHz": 9.64}, "Ba3": {"Vzz_1e21_V_per_m2": 7.28, "asymmetry": 0.24, "isotope": "137Ba", "quadrupole_coupling_size_MHz": 41.5, "highest_NQR_line_MHz": 21.0}, "Ba4": {"Vzz_1e21_V_per_m2": 6.91, "asymmetry": 0.38, "isotope": "137Ba", "quadrupole_coupling_size_MHz": 39.4, "highest_NQR_line_MHz": 20.2}, "Ba5": {"Vzz_1e21_V_per_m2": 7.71, "asymmetry": 0.55, "isotope": "137Ba", "quadrupole_coupling_size_MHz": 44.0, "highest_NQR_line_MHz": 23.1}, "Ba6": {"Vzz_1e21_V_per_m2": 6.29, "asymmetry": 0.18, "isotope": "137Ba", "quadrupole_coupling_size_MHz": 35.9, "highest_NQR_line_MHz": 18.0}, "Pt1": {"Vzz_1e21_V_per_m2": -9.26, "asymmetry": 0.17}, "Pt2": {"Vzz_1e21_V_per_m2": 4.86, "asymmetry": 0.88}, "Pt3": {"Vzz_1e21_V_per_m2": -11.1, "asymmetry": 0.31}, "Au": {"Vzz_1e21_V_per_m2": -5.92, "asymmetry": 0.18, "Vzz_axis": "at 82° to its shortest bond (to Ba)", "isotope": "197Au", "quadrupole_coupling_size_MHz": 78.2, "highest_NQR_line_MHz": 39.3}}}, "ground_state": {"method": "r²SCAN", "program": "dft", "energy_above_hull_meV_per_atom": 18, "magnetic_order": "none"}, "notes_on_the_results": {"notes": ["By Löwdin's projections in the DFT code, Au's d orbitals hold 9.75 electrons, and dxy + dx²−y² − (dxz + dyz)/2 − dz² is 0.00, with z along the axis of Vzz. These counts move charge from anions to cations, so they compare only between sites with like neighbours, and to about 0.03 electron. A positive imbalance makes Vzz more positive, but uneven p orbitals, which aren't counted, often outweigh it.", "The gradient at Pt1, Pt2 and Pt3 is what is left of large parts that cancel.", "The gradient at Au is less sure than the known error says. Those of linear gold(I) were 11 to 38% too small, and those of square-planar gold(III) up to 1.9 mm/s off, most of all where the measured one is near zero.", "At Ba1, Ba2, Ba3, Ba4, Ba5, Ba6, Pt1, Pt2 and Pt3, a coarser mesh of k-points may change the gradient by up to a quarter, or by 0.04 × 10²¹ V/m² where it is small.", "We haven't compared a gradient at Pt1, Pt2 and Pt3 with measurement, so the known error doesn't cover it.", "Where the asymmetry is near 1, Vzz's sign and axis say little."]}, "run_times": {"this_property": ["r²SCAN single point with electric field gradients (20 atoms, 240 k-points): 47 s on 16 vCPUs (Intel Xeon).", "r²SCAN single point with electric field gradients on a coarser k-mesh as a check (20 atoms, 120 k-points): 2.8 min on 4 vCPUs (Intel Xeon).", "r²SCAN single point (20 atoms, 120 k-points): 64 s on 16 vCPUs (AMD EPYC).", "Together these used 41 vCPU-minutes."]}}